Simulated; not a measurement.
{"formula": "Ti10CoSb5", "space_group": "I422", "property": "Mössbauer parameters", "of": {"nucleus": "121Sb"}, "method": {"name": "r²SCAN", "program": "dft", "known_error": "In our tests its isomer shifts missed 16 measured ones by 0.5 mm/s on average, and its quadrupole couplings missed 83 measured ones of various elements, three of them Sb's, by 10% in the median."}, "notes": ["The parameters are for atoms at rest. Velocities are for the γ ray of 37.13 keV. The coupling is eQVzz, for the ground level's tabulated quadrupole moment Q of −543 mb (Stone, IAEA, INDC(NDS)-0833, 2021). A site's number counts its element's sites in the structure's order.", "The hyperfine field rests on the calculated magnetic order, leaves out its orbital and dipolar parts, and isn't given as a value. At Sb in Pd₂MnSb it was 15% too large (Phys. Rev. C 13, OSTI 7362589).", "The isomer shift is against InSb, from the density at the nucleus by a straight line that is fitted to the measured shifts of 16 sites. In our tests that line put InSb itself at +0.47 mm/s, and not at zero. How well it ranks similar crystals hasn't been tested.", "Spin–orbit coupling is left out, which can move the gradients at and beside Sb. In our tests it moved some heavy elements' by next to nothing, and Bi's in Bi₂Se₃ by over half.", "The gradients are those of the magnetic state, whose order, uneven filling of the orbitals or slight distortion can give a site a gradient or an asymmetry that the structure's symmetry forbids.", "A range runs over a site's atoms, which the magnetic state makes differ.", "The remaining notes are on the crystal's structure and ground state.", "r²SCAN puts the magnetic metals Cr, Fe and Co too low in energy beside many of their compounds, so one that has been made can seem unstable, most of all where that element is among its competing phases.", "r²SCAN can give a metal moments that are too large, or that the real one lacks, and can choose the wrong order."], "caution": "The crystal's structure or ground state is in some doubt; see the notes after the results.", "values": {"sites": {"Sb1": {"isomer_shift_mm_per_s": 2.71, "quadrupole_coupling_mm_per_s": -0.89, "Vzz_1e21_V_per_m2": 2.03, "asymmetry": 0.06, "Vzz_axis": "along c (towards a neighbouring Co)", "contact_hyperfine_field_T": null}, "Sb2": {"isomer_shift_mm_per_s": 2.26, "quadrupole_coupling_mm_per_s": -5.78, "Vzz_1e21_V_per_m2": 13.2, "asymmetry": {"from": 0.68, "to": 0.69}, "Vzz_axis": "at 62° to its shortest bond (to Ti)", "contact_hyperfine_field_T": null}}, "mean_isomer_shift_mm_per_s": 2.35}, "structure": {"cell": {"a": 10.45, "c": 5.228}, "sites": [["Ti", "4c", 0, 0.5, 0], ["Ti", "16k", 0.0748, 0.2177, 0.2384], ["Co", "2a", 0, 0, 0], ["Sb", "2b", 0, 0, 0.5], ["Sb", "8j", 0.1636, 0.6636, 0.25]], "relaxed_in": "r²SCAN", "starting_structure": "a calculated one, made by putting other elements into a structure from the Materials Project or the Crystallography Open Database and relaxing it with the learned potential PET-OMat"}, "ground_state": {"method": "r²SCAN", "program": "dft", "energy_above_hull_meV_per_atom": 5, "magnetic_order": "antiferromagnetic", "kind_of_order_is_decided_in_this_method": false}, "notes_on_the_results": {"notes": ["At Sb1 the calculation gives a contact hyperfine field of zero.", "At Sb2 the calculation gives a contact hyperfine field of size 0.1 to 5.6 T.", "By Löwdin's projections, Sb1's valence shell holds 1.50 s and 3.91 p electrons, of which the p orbital along the axis of Vzz holds 1.29 electrons, and the two across it 1.31 each on average; Sb2's valence shell holds 1.52 s and 3.89 p electrons, of which the p orbital along the axis of Vzz holds 1.26 electrons, and the two across it 1.31 each on average. These counts move charge from anions to cations, so they compare only between sites with like neighbours, and to about 0.03 electron. In our tests an imbalance of under 0.2 electron followed the gradient poorly. In a few test crystals an s electron was worth about −19 mm/s of shift, and a p electron +1.", "The remaining notes are on the crystal's structure and ground state.", "The magnetic order is undecided, since the lowest states are too close to rank with confidence.", "A non-collinear magnetic order, of which none was calculated, is likely to be lower.", "In its magnetic order, a distortion shifts atoms by up to 0.01 Å, which is averaged out in the structure that is given."]}, "run_times": {"this_property": ["r²SCAN single point with electric field gradients, 2 runs (32 atoms, spin-polarised): 3.8 min (100 k-points) and 5.4 min (175 k-points) on 16 vCPUs (AMD EPYC).", "r²SCAN single point (32 atoms, 180 k-points, spin-polarised): 6.8 min on 16 vCPUs (AMD EPYC).", "Together these used 4.3 vCPU-hours."]}}